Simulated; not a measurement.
{"formula": "Nd2ScRhO6", "space_group": "P2_1/c", "property": "band gap", "method": {"name": "HSE06, without phonons or spin–orbit coupling", "program": "our DFT code", "known_error": "In our tests on 13 compounds of Ru, Rh or Os without moments, to which it gave under 2.3 eV, HSE06's gap was always wider than the measured one, by 0.35 eV on average."}, "notes": ["If this gap lies between the filled and the empty d levels of Rh, excitations within that shell can absorb light far below it.", "Real 4f levels can lie within the gap, and absorb light below it.", "Coordinates of k are in the reciprocal axes of the conventional cell.", "The remaining notes are on the crystal's structure and ground state.", "Nd is calculated as trivalent, with its 4f electrons held in the core, so their moment and levels are left out. Its PAW file is pslibrary's, regenerated with an added f projector that was set by agreement with VASP."], "values": {"band_gap_eV": 3.61, "gap_type": "indirect", "valence_top_at": "zone-boundary point k = (0.5, 0.5, −0.5)", "conduction_bottom_at": "Γ", "least_direct_gap_eV": 3.68, "least_direct_gap_at": "Γ"}, "structure": {"cell": {"a": 5.502, "b": 5.761, "c": 9.564, "beta": 124.36}, "sites": [["Nd", "4e", 0.2677, 0.0614, 0.7505], ["Sc", "2a", 0, 0, 0], ["Rh", "2d", 0.5, 0, 0.5], ["O", "4e", 0.1511, 0.0326, 0.2524], ["O", "4e", 0.2525, 0.702, 0.0524], ["O", "4e", 0.3558, 0.2024, 0.0514]], "relaxed_in": "r²SCAN", "starting_structure": "a calculated one from the Alexandria database"}, "ground_state": {"method": "r²SCAN", "program": "our DFT code", "energy_above_hull_meV_per_atom": 0, "band_gap_eV": 2.12, "magnetic_order_without_4f_moments": "none"}, "run_times": {"this_property": ["Our DFT code, HSE06 single point with band energies (20 atoms, 36 k-points, bands at 7 k-points): 4.6 min on 16 vCPUs (Intel Xeon)."]}}